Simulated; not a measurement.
{"formula": "RbHg2BSe4", "space_group": "I222", "property": "refractive index and optical absorption", "method": {"name": "r²SCAN+rVV10 by independent particles, moved to HSE06's gap, without excitons, local fields, phonons or spin–orbit coupling", "program": "dft", "known_error": "In our tests on 54 crystals with direct gaps over 1.2 eV, it missed the refractive index measured below the gap by 3% on average, while Abbe numbers were about a quarter too high, and absorption near the edge was often only half the measured."}, "notes": ["Local fields, which are strong in a molecule or a molecular ion, would lower the index most along its bonds, and can halve the birefringence. If p, d or f levels of Hg form a band edge, spin–orbit coupling mixes them, which can shrink the spread between polarisations.", "The onsets share the error of HSE06's gap. In our tests on 150 semiconductors to which it gave 1 to 4 eV, HSE06 missed the measured gap by 0.3 eV on average, and was up to about 1 eV too narrow in ionic ones.", "The remaining notes are on the crystal's structure and ground state.", "Without spin–orbit coupling, a narrow gap in r²SCAN+rVV10 of a compound of Sb, Te, Hg or Tl can be too wide as well as too narrow."], "caution": "Some of these results are doubtful; see the notes after them.", "values": {"refractive_index_at_long_wavelengths": 2.62, "electronic_permittivity": 6.88, "refractive_index_at_589_nm": 2.93, "refractive_index_at_589_nm_by_polarisation": {"along a": 3.34, "along b": 2.87, "along c": 2.53}, "birefringence_at_long_wavelengths": 0.536, "birefringence_at_589_nm": 0.811, "abbe_number": null, "onset_of_direct_absorption_at_1_per_μm_eV": 1.83, "onset_above_band_gap_eV": 0.41, "onset_of_direct_absorption_at_10_per_μm_eV": 2.76, "direct_absorption_at_589_nm_per_μm": 1.4, "efficiency_of_an_ideal_solar_cell_0.5_μm_thick_by_direct_absorption_percent": 20.5}, "structure": {"cell": {"a": 6.485, "b": 7.658, "c": 8.555}, "sites": [["Rb", "2a", 0, 0, 0], ["Hg", "4j", 0, 0.5, 0.1825], ["B", "2c", 0, 0, 0.5], ["Se", "8k", 0.1753, 0.1707, 0.3664]], "relaxed_in": "r²SCAN+rVV10", "starting_structure": "a calculated one from the Alexandria database"}, "ground_state": {"method": "r²SCAN+rVV10", "program": "dft", "energy_above_hull_meV_per_atom": 26, "magnetic_order": "none"}, "notes_on_the_results": {"notes": ["Every transition is moved up by 0.54 eV, which makes the least direct gap 1.52 eV, as in HSE06. The band gap in HSE06 is 1.42 eV, and without phonons nothing is absorbed between the two.", "The transition across r²SCAN+rVV10's least direct gap, at Γ, is allowed: its Kane energy 2|p|²/m is 1.17 eV, as a mean over polarisations (0.00 along a, 0.00 along b and 3.5 along c).", "Direct absorption that is under 1 per μm, but can still matter in a thick piece, begins at the least direct gap of 1.52 eV.", "Some polarisation reaches 1 per μm at 1.55 eV, and at 2.28 eV all of them do, a spread of 0.72 eV. By axis, it is first reached at 2.28 eV along a, 2.21 eV along b and 1.55 eV along c.", "Up to 9 eV, the mean ε₂, smoothed by 0.1 eV, has peaks of 6.4 at 3.2 eV, 8.1 at 4.0 eV, 7.8 at 4.7 eV and 6.5 at 7.7 eV.", "Light of 589 nm lies above the direct gap, so the index there is the real part of a complex one, which we haven't tested and which can change fast with the wavelength. The mean index rises by 0.3561 from 656 to 486 nm, for an Abbe number of 5.4, which doesn't count, since the crystal absorbs at or near those wavelengths.", "Sunlight (AM1.5G) offers 32.1 mA/cm² above the band gap of 1.42 eV, of which a film 500 nm thick on a mirror, with no reflection at its front, absorbs 20.1 by direct transitions. With only the radiative loss of a perfect absorber with that gap, a film's efficiency would be 20.5%."]}, "run_times": {"this_property": ["HSE06 single point with band energies (8 atoms, 5×5×5 k-mesh, bands at 6 k-points): 71 s on 16 vCPUs (Intel Xeon).", "r²SCAN+rVV10 single point with independent-particle optics (8 atoms, 144 k-points, 72-point k-mesh for the optics, 97 bands, k·p interpolation between the k-points): 71 s on 4 vCPUs (Intel Xeon).", "r²SCAN+rVV10 single point with independent-particle optics (8 atoms, 144 k-points, 1 k-point for the optics, 13 empty bands): 39 s on 4 vCPUs (Intel Xeon).", "Together these used 26 vCPU-minutes."]}}